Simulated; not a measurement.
{"formula": "KNa3Cl4", "space_group": "Cmmm", "property": "refractive index and optical absorption", "method": {"name": "r²SCAN+rVV10 by independent particles, moved to HSE06's gap, without excitons, local fields, phonons or spin–orbit coupling", "program": "dft", "known_error": "In our tests on 54 crystals with direct gaps over 1.2 eV, it missed the refractive index measured below the gap by 3% on average, while Abbe numbers were about a quarter too high, and absorption near the edge was often only half the measured."}, "notes": ["The onsets rest on HSE06's gap, which is too narrow in such halides, and leave out excitons, which lower a real edge and so take back part of that error. In our tests on five, that gap lay from 1.5 eV under the measured edge of absorption to 0.3 above it.", "The remaining notes are on the crystal's structure and ground state.", "The gap of a halide in r²SCAN+rVV10 is typically 25 to 35% too narrow, by our tests."], "values": {"refractive_index_at_long_wavelengths": 1.58, "electronic_permittivity": 2.5, "refractive_index_at_589_nm": 1.6, "birefringence_at_long_wavelengths": 0.002, "birefringence_at_589_nm": 0.002, "abbe_number": 49, "onset_of_direct_absorption_at_1_per_μm_eV": 6.46, "onset_above_band_gap_eV": 0.02, "onset_of_direct_absorption_at_10_per_μm_eV": 7.15, "direct_absorption_at_589_nm_per_μm": 0, "efficiency_of_an_ideal_solar_cell_0.5_μm_thick_by_direct_absorption_percent": 0.0}, "structure": {"cell": {"a": 8.171, "b": 11.512, "c": 4.052}, "sites": [["K", "2a", 0, 0, 0], ["Na", "2b", 0.5, 0, 0], ["Na", "4f", 0.25, 0.25, 0.5], ["Cl", "4h", 0.2697, 0, 0.5], ["Cl", "4i", 0, 0.2593, 0]], "relaxed_in": "r²SCAN+rVV10", "starting_structure": "a calculated one from the Alexandria database"}, "ground_state": {"method": "r²SCAN+rVV10", "program": "dft", "energy_above_hull_meV_per_atom": 25, "magnetic_order": "none"}, "notes_on_the_results": {"notes": ["Every transition is moved up by 0.70 eV, which makes the least direct gap 6.44 eV, as in HSE06. That is also its band gap.", "The transition across r²SCAN+rVV10's least direct gap, at Γ, is allowed: its Kane energy 2|p|²/m is 7.87 eV, as a mean over polarisations (7.5 along a, 8.3 along b and 7.8 along c). That is summed over the 3 transitions within about 0.03 eV of the lowest.", "The polarisations' onsets lie close together: their spread, from where one reaches 1 per μm to where all do, is 0.02 eV.", "Up to 13 eV, the mean ε₂, smoothed by 0.1 eV, has peaks of 4.3 at 9.6 eV and 4.3 at 12.0 eV."]}, "run_times": {"this_property": ["HSE06 single point with band energies (8 atoms, 45 k-points, bands at 5 k-points): 10 s on 16 vCPUs (Intel Xeon).", "r²SCAN+rVV10 single point with independent-particle optics (8 atoms, 96 k-points, 24-point k-mesh for the optics, 71 bands, k·p interpolation between the k-points): 36 s on 4 vCPUs (Intel Xeon).", "r²SCAN+rVV10 single point with independent-particle optics (8 atoms, 96 k-points, 1 k-point for the optics, 23 empty bands): 20 s on 4 vCPUs (Intel Xeon).", "Together these used 6.4 vCPU-minutes."]}}